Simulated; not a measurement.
{"formula": "BaAs2P", "space_group": "C2/m", "property": "quasiparticle band gap", "method": {"name": "G₀W₀ from r²SCAN, without phonons or spin–orbit coupling, but for the values that name the coupling", "program": "dft", "known_error": "In our tests on 44 semiconductors without heavy atoms, none an oxide, G₀W₀ from r²SCAN missed the measured band gap by 0.15 eV on average, and was more often too wide."}, "notes": ["For the gap with spin–orbit coupling, each band edge is moved as the coupling moves it in r²SCAN.", "The DFT code gives the quasiparticle levels, and our own scripts extrapolate them in plane waves and k-points and interpolate them onto a denser mesh of k-points.", "Coordinates of k are in the reciprocal axes of the conventional cell."], "values": {"band_gap_eV": 1.1, "gap_type": "indirect", "valence_top_at": "zone-boundary point k = (0, 0, 0.5)", "conduction_bottom_at": "Γ", "least_direct_gap_eV": 1.62, "least_direct_gap_at": "Γ", "numerical_error_eV": 0.06, "quasiparticle_weight_at_valence_top": 0.76, "quasiparticle_weight_at_conduction_bottom": 0.78, "gap_between_the_same_states_in_r²SCAN_eV": 0.65, "gap_between_the_same_states_with_bare_exchange_eV": 5.4, "band_gap_with_spin_orbit_eV": 1.1, "least_direct_gap_with_spin_orbit_eV": 1.57}, "structure": {"cell": {"a": 11.794, "b": 7.95, "c": 4.952, "beta": 113.24}, "sites": [["Ba", "4i", 0.173, 0, 0.3244], ["As", "8j", 0.0922, 0.2627, 0.7281], ["P", "4i", 0.4064, 0, 1.0011]], "relaxed_in": "r²SCAN+rVV10", "starting_structure": "a calculated one, made by putting other elements into a structure from the Materials Project or the Crystallography Open Database and relaxing it with the learned potential PET-OMat"}, "ground_state": {"method": "r²SCAN+rVV10", "program": "dft", "energy_above_hull_meV_per_atom": 11, "band_gap_eV": 0.61, "magnetic_order": "none"}, "notes_on_the_results": {"notes": ["G₀W₀ starts from r²SCAN without rVV10, whose gap on this structure is 0.64 eV.", "On 64 k-points, with the screening and the empty bands cut off at 100 eV, G₀W₀'s gap is an unconverged 0.97 eV. Extrapolating the mesh, from 32 and 64 points, changes that by −0.01 eV. Extrapolating the basis, by runs with harder PAW files and cutoffs of up to 260 eV on a coarser mesh, and by a remainder that is fitted to higher cutoffs in small cells, changes it by +0.14 eV. The numerical error is about ±0.06 eV, mostly from the basis.", "Spin–orbit coupling changes r²SCAN's gap by under 0.02 eV."]}, "run_times": {"this_property": ["G₀W₀@r²SCAN quasiparticle energies with their ground state, 3 runs (8 atoms): from 15 s (32 k-points, 529 bands, 100 eV screening cutoff) to 38 s (4 k-points, 2,076 bands, 260 eV screening cutoff) on 16 vCPUs (AMD EPYC), summing to 84 s.", "G₀W₀@r²SCAN quasiparticle energies with their ground state, 3 runs (8 atoms, 4 k-points): from 13 s (529 bands, 100 eV screening cutoff) to 48 s (1,072 bands, 165 eV screening cutoff) on 4 vCPUs (AMD EPYC), summing to 81 s.", "r²SCAN+rVV10 single point with band energies, 2 runs (8 atoms, 120 k-points): 7 s (bands at 4 k-points) and 18 s (bands at 18 k-points) on 4 vCPUs (Intel Xeon).", "r²SCAN single point, 2 runs (8 atoms): 5 s (45 k-points) and 10 s (168 k-points) on 4 vCPUs (AMD EPYC).", "r²SCAN single point with band energies (8 atoms, 120 k-points, bands at 188 k-points): 13 s on 16 vCPUs (AMD EPYC).", "r²SCAN single point with band energies, 3 runs (8 atoms, 120 k-points): from 5 s (bands at 4 k-points) to 36 s (bands at 29 k-points) on 4 vCPUs, summing to 72 s.", "r²SCAN+SOC single point with band energies (8 atoms, 75 k-points, with a search for the band edges over many further k-points): 67 s on 4 vCPUs (Intel Xeon Platinum 8259CL).", "Together these used 43 vCPU-minutes."]}}